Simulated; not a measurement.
{"formula": "B2TeO5", "space_group": "C2/c", "property": "band gap under pressure", "method": {"name": "r²SCAN+rVV10, from cells of slightly less and more volume with the shape and atoms relaxed, at 0 K", "program": "dft", "known_error": "In our tests of r²SCAN on nine mostly stiff crystals without moments, the gap's dE/d ln V was on average 1.0 eV from the measured one and its dE/dP 7 meV per GPa, though a soft crystal's error per GPa can be many times that."}, "notes": ["Its molecules, chains or layers are only weakly bound to one another, so the modulus, and any slope per GPa, is rough.", "The slopes leave out spin–orbit coupling, which can change them.", "The remaining notes are on the crystal's structure and ground state.", "The gap in r²SCAN+rVV10 is typically 20 to 30% too narrow, by our tests."], "structure": {"cell": {"a": 9.459, "b": 10.021, "c": 9.018, "beta": 102.92}, "sites": [["B", "8f", 0.1142, 0.2142, 0.1539], ["B", "8f", 0.17, 0.4152, 0.0294], ["Te", "8f", 0.1856, 0.0879, 0.6384], ["O", "8f", 0.0771, 0.0857, 0.115], ["O", "8f", 0.0911, 0.3027, 0.0299], ["O", "8f", 0.1502, 0.4887, 0.8969], ["O", "8f", 0.1735, 0.2564, 0.2972], ["O", "8f", 0.2235, 0.0407, 0.8509]], "relaxed_in": "r²SCAN+rVV10", "starting_structure": "a calculated one from the Alexandria database"}, "values": {"gap_slope_with_pressure_meV_per_GPa": -151, "gap_slope_with_log_volume_eV": 2.61, "least_direct_gap_slope_with_log_volume_eV": 2.95, "hydrostatic_bulk_modulus_GPa": 17.4}, "ground_state": {"method": "r²SCAN+rVV10", "program": "dft", "energy_above_hull_meV_per_atom": 90, "band_gap_eV": 3.97, "band_gap_with_spin_orbit_eV": 3.95, "magnetic_order": "none"}, "notes_on_the_results": {"notes": ["With 2% less and more volume (steps of 0.02 in ln V), and the shape and atoms relaxed, the pressure changes by +0.39 and −0.31 GPa, which is a bulk modulus of 17.4 GPa. Each 1% of volume changes a by 1.39%, b by −0.31% and c by 0.05%, and the angles too.", "The r²SCAN+rVV10 gap changes by −57 meV when squeezed and by +48 meV when stretched, so dE/d ln V is 2.61 eV and dE/dP is −150.6 meV per GPa.", "The least direct gap changes by −64 meV when squeezed and by +54 meV when stretched, so its dE/d ln V is 2.95 eV and its dE/dP is −170.0 meV per GPa."]}, "run_times": {"this_property": ["r²SCAN+rVV10 relaxation in a fixed cell, 9 runs (32 atoms, 100 k-points): from 18 s (1 step) to 49 s (9 steps) on 16 vCPUs (AMD EPYC), summing to 4.8 min.", "r²SCAN+rVV10 single point with band energies, 3 runs (32 atoms, 24 k-points): from 8 s (bands at 40 k-points) to 16 s (bands at 55 k-points) on 16 vCPUs (AMD EPYC), summing to 38 s.", "Together these used 87 vCPU-minutes."]}}